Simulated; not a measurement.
{"material": "amorphous Ti₈₅Zr₁₅ oxide", "nominal_atomic_percent": {"O": 66.67, "Ti": 28.33, "Zr": 5.0}, "how_its_cells_were_made": "The learned potential PET-MAD-S 1.6 cooled 6 melts of about 99 atoms (starting temperature 2900 to 3200 K) at 64 to 69 K/ps, with its pressure corrected to DFT's, to 45% of their starting temperature, and then to 300 K in a few ps. VASP, in r²SCAN+rVV10 without spin, then relaxed each glass's atoms and volume at 0 K. Springs kept the hot anions from pairing. So fast a quench leaves more disorder than a real glass has, and the composition may really crystallise or unmix.", "cell": "Number 4 of 6. One cell's values scatter about the glass's.", "atoms_in_the_cell": {"O": 66, "Ti": 28, "Zr": 5}, "structure": {"method": "A learned potential's quench, last relaxed in r²SCAN+rVV10 by our DFT code.", "cubic_cell_side_angstrom": 10.391, "positions_angstrom": {"O": [[3.52, 3.14, 5.48], [1.72, 8.92, 1.52], [6.49, 10.06, 5.14], [5.77, 1.55, 6.75], [2.34, 6.0, 1.47], [2.64, 2.38, 2.88], [2.7, 7.45, 7.43], [2.2, 4.31, 7.6], [3.73, 5.99, 5.55], [5.24, 9.85, 1.67], [10.12, 5.6, 8.18], [0.49, 3.9, 2.53], [6.58, 6.41, 4.38], [7.87, 5.58, 9.18], [1.29, 1.73, 8.67], [3.64, 5.72, 9.65], [9.75, 8.33, 6.11], [7.33, 6.64, 1.63], [3.17, 0.83, 0.89], [4.97, 1.39, 3.77], [7.82, 6.59, 6.7], [3.61, 1.59, 8.66], [9.58, 0.86, 6.75], [0.02, 10.25, 9.81], [9.17, 9.81, 4.26], [4.6, 3.67, 8.5], [3.8, 9.73, 6.73], [9.23, 8.1, 8.9], [5.49, 10.33, 8.69], [8.95, 7.19, 4.03], [1.02, 9.54, 7.48], [1.49, 7.36, 9.65], [1.04, 3.8, 10.09], [7.11, 8.48, 10.19], [8.18, 0.82, 9.37], [4.91, 6.68, 2.1], [4.58, 8.22, 10.35], [8.49, 4.87, 2.91], [2.79, 9.63, 9.4], [0.6, 6.83, 2.94], [5.52, 1.46, 0.16], [1.06, 3.63, 4.96], [4.46, 4.21, 2.59], [5.37, 7.95, 6.09], [8.91, 3.28, 0.49], [6.59, 2.88, 1.98], [6.74, 8.64, 3.11], [6.85, 3.06, 9.37], [1.95, 1.0, 6.08], [3.26, 3.41, 0.53], [4.02, 8.89, 4.07], [6.03, 3.99, 4.72], [0.97, 6.17, 5.86], [7.27, 8.94, 7.32], [9.46, 8.39, 1.36], [6.72, 4.34, 7.19], [8.79, 2.17, 3.65], [5.79, 4.94, 0.53], [8.33, 0.48, 1.46], [9.29, 3.23, 8.26], [9.03, 4.35, 5.57], [0.57, 1.28, 1.52], [0.69, 0.89, 4.08], [5.69, 6.56, 8.27], [1.64, 8.69, 5.02], [10.0, 5.95, 0.71]], "Ti": [[2.38, 0.34, 7.76], [0.38, 7.41, 4.65], [7.54, 2.12, 0.56], [5.42, 9.85, 3.57], [9.56, 3.78, 3.91], [5.99, 8.01, 1.41], [2.0, 2.14, 4.58], [3.53, 8.13, 5.7], [2.65, 3.22, 9.02], [6.0, 4.87, 9.13], [1.42, 2.93, 1.46], [1.57, 10.32, 0.48], [4.46, 10.16, 10.28], [9.02, 6.72, 2.23], [5.21, 2.51, 5.23], [3.33, 7.41, 9.16], [5.54, 2.0, 8.62], [1.1, 7.2, 1.13], [8.77, 9.49, 10.38], [0.25, 10.16, 5.71], [2.31, 4.8, 5.92], [9.75, 4.6, 9.84], [9.5, 0.67, 2.97], [7.5, 7.44, 8.55], [3.95, 5.31, 1.12], [5.73, 9.85, 6.88], [9.71, 1.43, 8.46], [8.56, 4.75, 7.23]], "Zr": [[0.5, 7.46, 7.76], [4.55, 2.28, 1.85], [7.67, 8.24, 5.18], [5.8, 5.81, 6.09], [6.39, 5.05, 2.77]]}}, "density": {"method": "The volume that VASP's r²SCAN+rVV10 gave after the learned potential's quench.", "known_error": "It was 4% from the measured density (root mean square) in 45 oxide glasses and dense films.", "g_per_cm3": 4.22}, "thermal_conductivity": {"method": "Calculated by the harmonic theory of Allen and Feldman, in r²SCAN+rVV10 without spin, by our plane-wave PAW DFT code. That relaxed the cell's atoms again at its volume, to 0.003 eV/Å, and found its force constants by perturbation theory, at 500 eV and Γ. They were interpolated to 4×4×4 wavevectors, with the long-ranged forces of the Born charges. A mode's diffusivity sums its couplings to the others by the heat flux, and we gave that sum's delta function a Gaussian's standard deviation of 1.2 meV, which is four spacings of the lower half of the modes. The modes have Bose–Einstein statistics, and the structure is frozen at every temperature. Anharmonicity, the long free paths of sound waves, any electrons' heat and a film's interfaces are left out.", "known_error": "It usually reads low, and it failed its check on films. For about 55 bulk oxide glasses at room temperature, it gave a median 0.8 of the measured value, and 0.65 to 1.1 for eight in ten. About a quarter of those were measured as diffusivities, which we multiplied by our own heat capacities. For 19 oxide and nitride films the median was 0.8 too, but that range was 0.5 to 1.6, and it predicted the changes between one laboratory's films no better than assuming none. In–Zn and In–Ga–Zn oxides read 0.45 to 0.75, and no oxide of Hf or Zr could be checked. Other temperatures are nearly unchecked, and the cold values can be much lower still, as Si₃N₄'s was at 100 K.", "at_300_k_w_per_m_k": 1.2, "along_x_y_and_z_at_300_k_w_per_m_k": [1.11, 1.2, 1.28], "by_temperature_w_per_m_k": {"100 K": 0.514, "150 K": 0.773, "200 K": 0.964, "250 K": 1.1, "300 K": 1.2, "400 K": 1.32, "500 K": 1.39, "600 K": 1.43}}, "dielectric_response": {"method": "Perturbation theory in r²SCAN+rVV10 by our DFT code, on a shifted 2×2×2 mesh, with the ions' part from the harmonic modes at Γ. One soft mode can dominate that part in a cell.", "known_error": "These weren't themselves checked against measurements. In 356 oxide cells both constants were a median 2% above those of a method in VASP, whose static constant erred by about 25% against measured oxides. That one was 1.6 to 1.8 times too high for five of nine films with much La or Zr, and only 0.4 to 0.6 of the four highest measured constants, those of Nb₂O₅, SrTa₂O₆, LaLuO₃ and a bismuth borate.", "electronic_dielectric_constant": 5.59, "static_dielectric_constant": 33.3, "mean_born_charges_e": {"O": -2.67, "Ti": 5.3, "Zr": 5.62}}, "run_times": ["r²SCAN+rVV10 relaxation, perturbation theory with a field and Allen–Feldman sums in our DFT code (99 atoms): 497 s on 16 vCPUs (AMD EPYC)."]}